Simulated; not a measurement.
{"formula": "NbMo3B4", "space_group": "Amm2", "property": "orbital make-up of the electronic states", "method": {"name": "r²SCAN, with Löwdin's projections of the states", "program": "our DFT code", "known_error": "In our tests on 61 crystals, our DFT code and VASP agreed within 0.05 eV on a centre and 1 point on a share nine times in ten, but another choice of orbitals often changes a share by 10 to 60% of itself, and typically moves a centre by 0.1 eV, or by 0.3 for an early metal's d and 0.7 for a metal's p."}, "notes": ["Our DFT code projects the states on free atoms' orbitals, made orthogonal by Löwdin's method, and our own script averages over energy, so counts and shares are approximate.", "A shell's centre is the mean energy of the middle 80% of its filled states, over all its element's atoms, and its marks are the means around their 10% and 90% points. Its count includes its share of the bonds, so a formally empty shell has one too.", "Energies are from the Fermi level, and states are counted down to −17 eV. A shell may have gaps between its marks, so its centre is a mean and needn't be a level. Weight in a distant band can pull a mark far out, and the centre too.", "Densities of states are of both spins, and are converged to about 5%, except beside narrow peaks and in dips. Those at the Fermi level are averaged over about 0.1 eV, so beside a steep edge they take in its tail.", "The rest of the states lies in shells that aren't named, such as most elements' outer s, or in no orbital, as between the atoms. Most metals' empty p shells aren't projected on, so their neighbours' counts and shares take in part of that weight."], "values": {"filled_shells": {"Nb 4d": {"electrons_per_atom": 4.1, "centre_eV": -3.7, "lower_mark_eV": -7.9, "upper_mark_eV": -1.0}, "Mo 4d": {"electrons_per_atom": 5.1, "centre_eV": -3.63, "lower_mark_eV": -7.4, "upper_mark_eV": -0.8}, "B 2p": {"electrons_per_atom": 2.4, "centre_eV": -5.19, "lower_mark_eV": -9.3, "upper_mark_eV": -2.6}}, "states_at_the_fermi_level_per_eV_per_atom": 0.38, "mean_states_per_eV_per_atom_in_ranges_from_the_fermi_level": {"−1.5 to 0 eV": 0.29, "−0.3 to 0 eV": 0.37, "0 to 0.3 eV": 0.41, "0 to 1.5 eV": 0.46}, "shares_at_the_fermi_level_percent": {"Mo 4d": 72, "Nb 4d": 15, "B 2p": 11, "the rest": 2}, "states_at_the_fermi_level_per_eV_per_atom_of_its_element": {"Nb 4d": 0.46, "Mo 4d": 0.73, "B 2p": 0.084}}, "structure": {"cell": {"a": 6.194, "b": 3.187, "c": 8.556}, "sites": [["Nb", "2a", 0, 0, 0], ["Mo", "2b", 0.5, 0, 0.0022], ["Mo", "4c", 0.2533, 0, 0.2912], ["B", "2a", 0, 0, 0.7064], ["B", "2b", 0.5, 0, 0.707], ["B", "4c", 0.2523, 0, 0.5881]], "relaxed_in": "r²SCAN", "starting_structure": "a calculated one from the Materials Project"}, "ground_state": {"method": "r²SCAN", "program": "our DFT code", "energy_above_hull_meV_per_atom": 7, "magnetic_order": "none"}, "notes_on_the_results": {"notes": ["Within 1.5 eV of the Fermi level the density of states, per eV and atom and averaged over about 0.1 eV, is highest (0.61) at +1.35 eV. Within 1.5 eV of the Fermi level it is lowest (0.14) at −1.35 eV."]}, "run_times": {"this_property": ["Our DFT code, r²SCAN single point with density of states (8 atoms, 864 k-points, 5,324-point k-mesh for the density of states): 28 s on 16 vCPUs (AMD EPYC)."]}}